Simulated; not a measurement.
{"formula": "LaInOSe2", "space_group": "P4/nmm", "property": "Seebeck coefficient against doping and temperature", "of": {"carriers": "electrons"}, "method": {"name": "Boltzmann equation at a constant relaxation time, on r²SCAN's bands with spin–orbit coupling", "program": "The DFT code and BoltzTraP2 26.3.1", "known_error": "In our only tests with gaps over 1 eV in r²SCAN, on three oxides and TiCoSb, whose gaps reach 2.2 eV, it fell short of all 14 measured coefficients, typically by a third. Our checks add no k-points between the lines that a note describes, so a value can occasionally be off by several times what they show, above all where many bands cross near an edge, as in a supercell."}, "notes": ["Each mass is that of one parabolic band with as many electrons and the same conductivity or Seebeck coefficient. Those are of the electrons alone, and count the undoped crystal's own among them.", "The values without an axis are for grains of all orientations side by side.", "While one sign of carrier conducts, the coefficient depends on how the relaxation time changes with energy, and not on its length. The second set of values has scattering in proportion to the density of states, which in doped crystals missed measurements by more, nearly always falling short, and sometimes had the wrong sign.", "Doping only moves the Fermi level in the static crystal's bands, which is crude at 10²¹ per cm³. Phonon drag and polarons are left out, and whether the crystal can be so doped or so heated isn't calculated.", "The remaining notes are on the crystal's structure and ground state.", "The gap in r²SCAN is typically 20 to 30% too narrow, by our tests."], "caution": "Some of these results are doubtful; see the notes after them.", "values": {"net_doping_per_cm3": [1e+18, 1e+19, 1e+20, 1e+21], "seebeck_coefficient_microvolt_per_K": {"300 K": [-514, -316, -127, -55], "600 K": [-600, -402, -213, -103], "900 K": [-618, -476, -286, -144]}, "seebeck_coefficient_with_scattering_by_density_of_states_microvolt_per_K": {"300 K": [-495, -298, -113, -5], "600 K": [-556, -358, -160, -29], "900 K": [-550, -402, -207, -74]}, "seebeck_coefficient_by_axis_microvolt_per_K": {"a": {"300 K": [-516, -318, -128, -54], "600 K": [-601, -403, -214, -102], "900 K": [-618, -476, -286, -144]}, "c": {"300 K": [-481, -282, -93, -97], "600 K": [-570, -373, -191, -137], "900 K": [-632, -467, -283, -157]}}, "conductivity_over_relaxation_time_1e18_per_ohm_m_s": {"300 K": [0.026, 0.26, 2.6, 20], "600 K": [0.025, 0.24, 2.4, 20], "900 K": [0.025, 0.23, 2.2, 20]}, "conductivity_over_relaxation_time_by_axis_1e18_per_ohm_m_s": {"a": {"300 K": [0.037, 0.37, 3.7, 29], "600 K": [0.035, 0.35, 3.5, 29], "900 K": [0.035, 0.33, 3.2, 29]}, "c": {"300 K": [0.0041, 0.04, 0.31, 1.7], "600 K": [0.0029, 0.029, 0.25, 2.1], "900 K": [0.0026, 0.024, 0.23, 2.2]}}, "undoped_seebeck_coefficient_microvolt_per_K": {"600 K": -78, "900 K": -101}, "undoped_seebeck_coefficient_with_scattering_by_density_of_states_microvolt_per_K": {"600 K": -33, "900 K": -100}, "undoped_seebeck_coefficient_by_axis_microvolt_per_K": {"a": {"600 K": -69, "900 K": -95}, "c": {"600 K": -339, "900 K": -328}}, "undoped_conductivity_over_relaxation_time_1e18_per_ohm_m_s": {"600 K": 0.00016, "900 K": 0.0087}, "undoped_conductivity_over_relaxation_time_by_axis_1e18_per_ohm_m_s": {"a": {"600 K": 0.00024, "900 K": 0.013}, "c": {"600 K": 1.6e-05, "900 K": 0.00075}}, "undoped_carriers_of_each_sign_per_cm3": {"600 K": 3600000000000000.0, "900 K": 2.2e+17}, "fermi_level_above_the_conduction_band_bottom_eV": {"300 K": [-0.1, -0.03, 0.05, 0.26], "600 K": [-0.24, -0.12, 0.02, 0.24], "900 K": [-0.41, -0.23, -0.04, 0.22]}, "conductivity_mass_in_electron_masses": {"300 K": [1.1, 1.1, 1.1, 1.4], "600 K": [1.1, 1.2, 1.2, 1.4], "900 K": [1.2, 1.2, 1.3, 1.4]}, "seebeck_mass_in_electron_masses": {"300 K": [1.2, 1.2, 1.0, 1.9], "600 K": [1.1, 1.1, 1.2, 1.9], "900 K": [1.3, 1.4, 1.4, 1.9]}, "highest_power_factor_over_relaxation_time_1e10_W_per_m_K2_s": {"300 K": 6.2, "600 K": 21, "900 K": 42}, "doping_at_that_power_factor_per_cm3": {"300 K": 1e+21, "600 K": 1e+21, "900 K": 1e+21}, "seebeck_coefficient_at_that_power_factor_microvolt_per_K": {"300 K": -55, "600 K": -103, "900 K": -144}, "with_a_coefficient_of_at_least_100_microvolt_per_K": {"highest_power_factor_over_relaxation_time_1e10_W_per_m_K2_s": {"300 K": 4.3}, "doping_at_that_power_factor_per_cm3": {"300 K": 6e+19}, "seebeck_coefficient_at_that_power_factor_microvolt_per_K": {"300 K": -163}}, "gap_of_these_bands_eV": 1.05}, "structure": {"origin_choice": 2, "cell": {"a": 4.134, "c": 13.49}, "sites": [["La", "2c", 0.25, 0.25, 0.0901], ["In", "2c", 0.25, 0.25, 0.6085], ["O", "2a", 0.75, 0.25, 0], ["Se", "2c", 0.25, 0.25, 0.4129], ["Se", "2c", 0.25, 0.25, 0.7944]], "relaxed_in": "r²SCAN", "starting_structure": "a calculated one, made by putting other elements into a structure from the Materials Project or the Crystallography Open Database and relaxing it with the learned potential PET-OMat"}, "ground_state": {"method": "r²SCAN", "program": "dft", "energy_above_hull_meV_per_atom": 0, "magnetic_order": "none"}, "notes_on_the_results": {"notes": ["The undoped crystal's own electrons and holes change the coefficient by 10 μV/K or more up to 10¹⁸ per cm³ at 900 K, and the second set's often at heavier doping and lower temperature too. Those values hang on the gap, and on giving electrons and holes the same relaxation time. r²SCAN usually makes a gap too narrow. HSE06 gives these bands a gap of 1.59 eV.", "The bands have a gap of 1.05 eV, against a gap of 1.18 eV without spin–orbit coupling. r²SCAN puts empty f bands too low and filled ones too high, so these results would be unreliable if the narrow f bands of La lay near a band edge, which this calculation doesn't tell.", "The sums count the calculated bands' states within 1.2 eV of the band edges, with BoltzTraP2's limit on the Fermi function's argument (fd._FD_XMAX) set to 60. For the second set, our script finds the mean squared velocity at each energy in bins of 0.005 meV, on up to eight randomly shifted k-meshes.", "BoltzTraP2 interpolated the bands from 156 k-points that symmetry leaves distinct, and misses further points near the edges by about 2 meV. The crystal's lattice planes lie up to 13.5 Å apart, so each k-point near a band edge was put on a line of 12 across the zone, at right angles to those planes. As a check, the sums were repeated with lines of half as many, and with a Fourier series that is smoother from one line to the next, each time with other random shifts. That changes the given tables of Seebeck coefficients and conductivities by 2% or less, with a coefficient's size taken as at least 86 μV/K and at most 500.", "The undoped values hang on the gap, and the coefficient above all on the assumption that electrons and holes have the same relaxation time. At 600 K they hold only for a perfect crystal, since a real one's defects can outnumber so few carriers. At 300 K so few carriers cross the gap that they aren't given.", "The highest power factor is sought among the dopings of 10¹⁷ to 10²¹ per cm³ that give the coefficient the carriers' own sign, and leave the Fermi level within 0.5 eV of the gap. At 300, 600 and 900 K it is still rising at one of those limits. At 300 K its coefficient is under 100 μV/K in size, so the carriers' own conduction of heat would leave a poor thermoelectric."]}, "run_times": {"this_property": ["r²SCAN+SOC single point with band energies, 2 runs (10 atoms, 36 k-points): 20 s (bands at 30 k-points) and 34 s (bands at 62 k-points) on 16 vCPUs (Intel Xeon).", "r²SCAN+SOC single point with band energies (10 atoms, 36 k-points, bands at 94 k-points): 3.1 min on 4 vCPUs (Intel Xeon).", "BoltzTraP2, band interpolation and Boltzmann transport, 3 runs (10 atoms, 7 bands): from 8 s (90 irreducible k-points) to 15 s (156 irreducible k-points) on 4 vCPUs (AMD EPYC), summing to 32 s.", "Together these used 29 vCPU-minutes."]}}